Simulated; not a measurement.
{"formula": "Hf2TiP2", "space_group": "P4/mbm", "property": "orbital make-up of the electronic states", "method": {"name": "r²SCAN, with Löwdin's projections of the states", "program": "our DFT code", "known_error": "In our tests on 61 crystals, our DFT code and VASP agreed within 0.05 eV on a centre and 1 point on a share nine times in ten, but another choice of orbitals often changes a share by 10 to 60% of itself, and typically moves a centre by 0.1 eV, or by 0.3 for an early metal's d and 0.7 for a metal's p."}, "notes": ["Our DFT code projects the states on free atoms' orbitals, made orthogonal by Löwdin's method, and our own script averages over energy, so counts and shares are approximate.", "A shell's centre is the mean energy of the middle 80% of its filled states, over all its element's atoms, and its marks are the means around their 10% and 90% points. Its count includes its share of the bonds, so a formally empty shell has one too.", "Energies are from the Fermi level, and states are counted down to −17 eV. A shell may have gaps between its marks, so its centre is a mean and needn't be a level. Weight in a distant band can pull a mark far out, and the centre too.", "Densities of states are of both spins, and are converged to about 5%, except beside narrow peaks and in dips. Those at the Fermi level are averaged over about 0.1 eV, so beside a steep edge they take in its tail.", "The rest of the states lies in shells that aren't named, such as most elements' outer s, or in no orbital, as between the atoms. Most metals' empty p shells aren't projected on, so their neighbours' counts and shares take in part of that weight.", "These states are calculated without spin–orbit coupling, which would split Hf 5d."], "structure": {"cell": {"a": 6.721, "c": 3.592}, "sites": [["Hf", "4g", 0.1634, 0.6634, 0], ["Ti", "2b", 0, 0, 0.5], ["P", "4h", 0.3591, 0.8591, 0.5]], "relaxed_in": "r²SCAN", "starting_structure": "a calculated one from the Alexandria database"}, "values": {"filled_shells": {"Hf 5d": {"electrons_per_atom": 3.3, "centre_eV": -3.23, "lower_mark_eV": null, "upper_mark_eV": -0.7}, "Ti 3d": {"electrons_per_atom": 3.0, "centre_eV": -1.84, "lower_mark_eV": -5.5, "upper_mark_eV": -0.5}, "P 3p": {"electrons_per_atom": 3.7, "centre_eV": -4.9, "lower_mark_eV": -7.0, "upper_mark_eV": -2.6}}, "states_at_the_fermi_level_per_eV_per_atom": 0.32, "mean_states_per_eV_per_atom_in_ranges_from_the_fermi_level": {"−1.5 to 0 eV": 0.54, "−0.3 to 0 eV": 0.23, "0 to 0.3 eV": 0.66, "0 to 1.5 eV": 0.66}, "shares_at_the_fermi_level_percent": {"Ti 3d": 47, "Hf 5d": 36, "P 3p": 8, "the rest": 9}, "states_at_the_fermi_level_per_eV_per_atom_of_its_element": {"Hf 5d": 0.29, "Ti 3d": 0.76, "P 3p": 0.068}}, "ground_state": {"method": "r²SCAN", "program": "our DFT code", "energy_above_hull_meV_per_atom": 93, "magnetic_order": "none"}, "notes_on_the_results": {"notes": ["Part of Hf 5d lies far down, among the s bands, which pull its lower mark down to −9.0 eV, so that isn't given as a value.", "Within 1.5 eV of the Fermi level the density of states, per eV and atom and averaged over about 0.1 eV, is highest (1.17) at −1.05 eV. It stays above half of that from −1.23 to −0.63 eV. Within 1.5 eV of the Fermi level it is lowest (0.16) at the lower end of that range."]}, "run_times": {"this_property": ["Our DFT code, r²SCAN single point with density of states (10 atoms, 360 k-points, 1,800-point k-mesh for the density of states): 24 s on 16 vCPUs (AMD EPYC)."]}}